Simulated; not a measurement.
{"formula": "V2RhPt8", "space_group": "C2/m", "property": "plasma frequency and Fermi velocity", "method": {"name": "r²SCAN", "program": "The DFT code and BoltzTraP2 26.3.1", "known_error": "In our tests on 28 metals, its plasma frequencies missed the measured ones by 13% in the median and were mostly too high, most of all in the magnets Fe and FeSn, at 1.7 and 2.6 times the measured."}, "notes": ["BoltzTraP2 interpolated the bands from 7352 irreducible k-points. The sums over the Fermi surface are at 300 K, without spin–orbit coupling. The plasma frequency is Drude's, unscreened. All electrons are taken to have one mean free path λ, which isn't calculated. Correlations that make electrons heavier are left out.", "These are the figures of the magnetic order that is given, and can change much with that order.", "The remaining notes are on the crystal's structure and ground state.", "r²SCAN can give a metal moments that are too large, or that the real one lacks, and can choose the wrong order."], "structure": {"cell": {"a": 14.013, "b": 3.882, "c": 6.202, "beta": 105.76}, "sites": [["V", "4i", 0.2751, 0, 0.3542], ["Rh", "2a", 0, 0, 0], ["Pt", "4i", 0.0981, 0, 0.4563], ["Pt", "4i", 0.182, 0, 0.9133], ["Pt", "4i", 0.3559, 0, 0.7962], ["Pt", "4i", 0.4517, 0, 0.2693]], "relaxed_in": "r²SCAN", "starting_structure": "a calculated one from the Alexandria database"}, "values": {"plasma_frequency_eV": 3.49, "rms_fermi_velocity_1e5_m_per_s": 2.67, "resistivity_times_mean_free_path_1e-16_ohm_m2": 12.2, "lowest_plasma_frequency_eV": 2.91, "highest_plasma_frequency_eV": 3.84, "resistivity_times_mean_free_path_along_best_axis_1e-16_ohm_m2": 10.5, "resistivity_times_mean_free_path_along_worst_axis_1e-16_ohm_m2": 16.0, "spin_polarisation_of_current_percent": 20}, "ground_state": {"method": "r²SCAN", "program": "dft", "energy_above_hull_meV_per_atom": 45, "magnetic_order": "ferromagnetic"}, "notes_on_the_results": {"notes": ["The plasma frequency is 3.84 eV along b, 3.65 along c and 2.91 normal to the bc plane, with a root mean square of 3.49.", "The resistivity times λ is 10.5 × 10⁻¹⁶ Ω m² along b, 11.2 at 2° from c and 16.0 at 2° from the normal to the bc plane, with a harmonic mean of 12.2.", "The mean plasma frequency is 2.70 eV for the majority spin and 2.21 eV for the minority spin, which add in squares. In these sums the two spins have 0.62 and 0.34 states per eV and atom, with root-mean-square velocities of 2.57 and 2.83 × 10⁵ m/s. With one relaxation time, the current's spin polarisation is 20%, in favour of the majority spin."]}, "run_times": {"this_property": ["r²SCAN single point with band energies, 29 runs (11 atoms, 640 k-points, spin-polarised): from 22 s (bands at 128 k-points) to 61 s (bands at 320 k-points) on 16 vCPUs, summing to 21 min.", "BoltzTraP2, band interpolation and Boltzmann transport, 4 runs (11 atoms): from 6 s (16 bands, 128 irreducible k-points) to 38 s (17 bands, 2,740 irreducible k-points) on 4 vCPUs (Intel Xeon), summing to 67 s.", "BoltzTraP2, band interpolation and Boltzmann transport (11 atoms, 17 bands, 7,352 irreducible k-points): 3.7 min on 32 vCPUs (AMD EPYC).", "Together these used 7.7 vCPU-hours."]}}